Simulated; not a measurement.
{"formula": "La3Y2Rh2", "space_group": "C2/m", "property": "electric field gradients and quadrupole couplings", "method": {"name": "r²SCAN", "program": "dft", "known_error": "In our tests on 74 crystals, 83 quadrupole couplings of various elements lay typically 10% from the measured ones, and within 25% four times in five, though small ones can be far off."}, "notes": ["The gradients are for atoms at rest. Vzz is the tensor's principal value of largest size. A coupling is the size of eQVzz/h, for the isotope's tabulated quadrupole moment Q (Stone, IAEA, INDC(NDS)-0833, 2021). A site's number counts its element's sites in the structure's order."], "caution": "Some of these results are doubtful; see the notes after them.", "structure": {"cell": {"a": 12.471, "b": 3.93, "c": 9.207, "beta": 115.63}, "sites": [["La", "2a", 0, 0, 0], ["La", "4i", 0.1114, 0, 0.4223], ["Y", "4i", 0.3224, 0, 0.1871], ["Rh", "4i", 0.314, 0, 0.7489]], "relaxed_in": "r²SCAN", "starting_structure": "a calculated one from the Alexandria database"}, "values": {"sites": {"La1": {"Vzz_1e21_V_per_m2": 13.8, "asymmetry": 0.41, "Vzz_axis": "at 78° to its shortest bond (to Rh)", "isotope": "139La", "quadrupole_coupling_size_MHz": 68.8, "highest_NQR_line_MHz": 14.5}, "La2": {"Vzz_1e21_V_per_m2": -5.48, "asymmetry": 0.47, "Vzz_axis": "along b", "isotope": "139La", "quadrupole_coupling_size_MHz": 27.3, "highest_NQR_line_MHz": 5.71}, "Y": {"Vzz_1e21_V_per_m2": 7.51, "asymmetry": 0.65}, "Rh": {"Vzz_1e21_V_per_m2": 5.09, "asymmetry": 0.54}}}, "ground_state": {"method": "r²SCAN", "program": "dft", "energy_above_hull_meV_per_atom": 53, "magnetic_order": "none"}, "notes_on_the_results": {"notes": ["At Y and Rh, a coarser mesh of k-points may change the gradient by up to a quarter, or by 0.04 × 10²¹ V/m² where it is small."]}, "run_times": {"this_property": ["r²SCAN single point with electric field gradients, 2 runs (7 atoms): 13 s (972 k-points) and 28 s (2,100 k-points) on 16 vCPUs (AMD EPYC)."]}}